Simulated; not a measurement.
{"formula": "Sc4SnBiN2", "space_group": "P-6m2", "property": "optical response and colour of a metal", "method": {"name": "r²SCAN", "program": "dft", "known_error": "In our tests on 21 metals, its reflectance near 633 nm missed the measured one by 4 percentage points in the median, but by 19 to 28 in copper, TiN and AuAl₂, and in an earlier test by 38 in VN."}, "notes": ["The spectrum is that of independent particles, without local fields or spin–orbit coupling. The free electrons' damping isn't calculated, but taken as 0.1 eV. The transitions between bands are smeared by 0.1 eV, and their lifetimes, which would smooth peaks and dips, are left out.", "The lowest plasmon is taken as the first energy at which ε₁ rises through zero with an ε₂ under 2, or under 5 if that zero is sharp. The strongest peak of energy loss can lie far higher. Over 8 eV ε₁ often grazes zero, so the plasmon can be many eV wide, and another zero could have counted. Its energy hasn't been tested against measurement."], "structure": {"cell": {"a": 3.342, "c": 14.329}, "sites": [["Sc", "2g", 0, 0, 0.3296], ["Sc", "2h", "1/3", "2/3", 0.1676], ["Sn", "1a", 0, 0, 0], ["Bi", "1d", "1/3", "2/3", 0.5], ["N", "2i", "2/3", "1/3", 0.2506]], "relaxed_in": "r²SCAN", "starting_structure": "a calculated one from the Open Quantum Materials Database"}, "values": {"unscreened_plasma_energy_of_free_electrons_eV": 4.36, "least_unscreened_plasma_energy_over_polarisations_eV": 1.86, "polarisation_of_plasmon_and_onset": "across c", "lowest_plasmon_eV": 13.65, "interband_onset_eV": null, "reflectance_percent": {"450 nm": 47, "550 nm": 54, "633 nm": 55, "650 nm": 55}, "permittivity_at_633_nm": {"ε1": -1.2, "ε2": 12}, "interband_ε2": {"0.5 eV": 38, "0.75 eV": 52, "1 eV": 43, "1.25 eV": 31, "1.5 eV": 15, "2 eV": 12, "3 eV": 8.4, "5 eV": 8.6}, "plasmonic_quality_−ε1/ε2_at_633_nm": 0.1, "colour_CIELAB": {"L*": 78, "a*": -1, "b*": 7, "C*": 7}, "sunlight_absorbed_by_an_opaque_piece_percent": 42, "daylight_through_a_10_nm_film_percent": 31, "width_of_hyperbolic_range_eV": 0.22, "absorption_of_a_small_sphere_in_water_um2_per_um3": {"400 to 700 nm": 20, "700 to 1350 nm": 4.8}, "mean_interband_ε2_from_800_to_2500_nm": 38}, "ground_state": {"method": "r²SCAN", "program": "dft", "energy_above_hull_meV_per_atom": 137, "magnetic_order": "none"}, "notes_on_the_results": {"notes": ["A reflectance is a flat surface's at normal incidence, and the colour is that of its mirror reflection in daylight. They and ε are means over polarisations. The film is free-standing, and the sunlight is AM1.5G. The sphere is far smaller than the wavelength, and a value for a range is a mean over photon energy.", "The crystal is so anisotropic that the film is calculated from the whole tensor of ε, and not from its mean. The film's value is the daylight that passes through flat grains which are much wider than the wavelength, averaged over all their orientations, for unpolarised light that falls face on. A single crystal 10 nm thick would pass 29 to 34%, depending on its orientation. A film whose grains are far smaller than its thickness would pass 32%, by Bruggeman's effective medium. We haven't tested either model of the grains against a measured film, and grains of a size between them can give a value outside both.", "The free electrons' plasma energy is 4.36 eV (5.2 across c and 1.9 along c). The plasmon is given for light polarised across c, where the crystal conducts best. That polarisation's ε₁ first rises through zero at 3.81 eV, but with an ε₂ of 6.7 that is too damped to count as a plasmon. The lowest zero that is sharp, or has little loss, is the plasmon at 13.65 eV.", "Up to 8 eV, the mean ε₂ of the transitions between bands has local peaks of 53 at 0.7 eV and 12 at 5.2 eV. For light polarised across c, the ε₂ of the transitions between bands is already over 1 at 0.3 eV, the lowest energy that is looked at, so no onset is given. A clear window, in which it stays under 1 just above the plasmon, is looked for only where the plasmon lies under 5 eV.", "At 633 nm, by axis, ε is −8.5 + 13i across c and 13 + 9.2i along c. Depending on the polarisation, it reflects 63% across c and 38% along c, a contrast of 25 points.", "The absorption of a small sphere of it in water has no strong, clear peak between 0.5 and 5 eV, but rises to 55 μm² per μm³ by 5 eV. The sphere's plasmon needs ε₁ near −3.5 and a small ε₂.", "From 1.52 eV to 1.74 eV the crystal is hyperbolic: ε₁ is negative for one polarisation and positive for another, and in both larger in size than ε₂. The loss matters least at 1.62 eV, where ε is −19 + 14i across c and 8.3 + 6.3i along c. Its lower end is set by the positive ε₁, and just beyond it ε is 6.6 + 6.8i along c. Its upper end is set by the negative ε₁, and just beyond it ε is −13 + 13i across c."]}, "run_times": {"this_property": ["r²SCAN single point with independent-particle optics (8 atoms, 507 k-points, 105 bands, k·p interpolation between the k-points): 81 s on 4 vCPUs (Intel Xeon)."]}}